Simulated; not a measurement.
{"formula": "BaTbAgTe3", "space_group": "Cmcm", "property": "lattice thermal conductivity", "of": {"temperature_K": 300}, "method": {"name": "the phonons' Boltzmann equation with three-phonon, four-phonon and isotope scattering, and wave-like tunnelling between branches, on forces from r²SCAN+rVV10", "program": "Our DFT code, phono3py 4.13 and FourPhonon 1.3, with our own scripts for the force constants", "known_error": "In our test of r²SCAN near 300 K on 44 crystals that are bonded in three dimensions, it lay typically 13% above single crystals' measured values and 50% above polycrystals', and one in ten was off by a factor of 2."}, "notes": ["The crystal is taken as perfectly ordered, and any mixing of its elements on one kind of site, as in a solid solution, would usually lower the conductivity, and greatly if their masses differ widely.", "The conductivity is a mean over directions, for the perfect lattice as it is at 0 K, whether or not that survives to this temperature.", "The force constants were fitted to the forces in 118 randomly displaced supercells, with Born charges found by perturbation theory in our DFT code with r²SCAN.", "The strongest bonds set the cubic forces' share, which says little of a loosely held atom.", "The carriers' medians are weighted by the heat that each mode carries, and that of the free path needn't be the product of the other two. These medians follow whichever modes still carry the heat, so more scattering can raise them.", "The carriers' speed along a direction is only its part that way, and the figures that name no direction are of the mean.", "Branches are counted from the lowest at each wavevector.", "The phonons' mesh has 750 wavevectors, and a listed mode's share of the heat is that of all its equivalent wavevectors together. The modes nearest Γ also stand for the longer waves that the mesh misses, so their shares, and those of the lowest frequencies, depend on the mesh.", "Tunnelling between branches is in the conductivity, and is left out of the shares of the heat and of the medians.", "The 4f levels of Tb, which scatter phonons and hold heat in a real crystal, are left out.", "An element's sites are numbered in the order in which the structure lists them.", "Wavevectors q are in the reciprocal axes of the conventional cell. After ≡ comes the shortest equivalent one.", "Our tests of these vibrations against measurement had no crystal with a partly filled 4f shell in the core.", "The values leave out spin–orbit coupling.", "The remaining notes are on the crystal's structure and ground state.", "Tb is calculated as trivalent, with its 4f electrons held in the core, so their moment and levels are left out. Its PAW file is pslibrary's, regenerated with an added f projector that was set by agreement with VASP.", "r²SCAN+rVV10 puts Cu's and Ag's filled d levels too high, so such a compound's gap is typically 0.6 to 1.1 eV too narrow, and can close.", "With spin–orbit coupling a gap in r²SCAN+rVV10 is usually too narrow, so it needn't be nearer the real one than the gap without.", "The ground state's values with spin–orbit coupling are our DFT code's without it, plus the changes that VASP finds in r²SCAN, since our DFT code can't add it with our PAW files that hold 4f electrons in the core."], "caution": "The crystal's structure or ground state is in some doubt; see the notes after the results.", "structure": {"cell": {"a": 4.503, "b": 14.973, "c": 11.418}, "sites": [["Ag", "4c", 0, 0.4686, 0.25], ["Ba", "4c", 0, 0.755, 0.25], ["Tb", "4a", 0, 0, 0], ["Te", "4c", 0, 0.0799, 0.25], ["Te", "8f", 0, 0.3606, 0.0515]], "relaxed_in": "r²SCAN+rVV10", "starting_structure": "a calculated one from the Open Quantum Materials Database"}, "values": {"conductivity_W_per_m_K": 1.4, "conductivity_by_axis_W_per_m_K": {"a": 2.0, "b": 0.99, "c": 1.2}, "isotopically_pure_conductivity_W_per_m_K": 1.4, "conductivity_in_100_nm_grains_W_per_m_K": 1.0, "conductivity_by_axis_within_one_100_nm_grain_W_per_m_K": {"a": 1.4, "b": 0.61, "c": 1.0}, "frequency_below_which_heat_is_carried_in_100_nm_grains_cm-1": {"50%": 36, "90%": 92}, "percent_of_heat_by_the_lowest_three_branches_in_100_nm_grains": 56, "lattice_thermal_diffusivity_mm2_per_s": 1.1, "isochoric_heat_capacity_MJ_per_m3_K": 1.27, "heat_carriers": {"median_free_path_nm": 22, "median_speed_km_per_s": 1.6, "median_lifetime_ps": 14, "percent_of_heat_capacity_that_carries_half_the_heat": 1.2}, "heat_carriers_along_the_best_direction": {"median_speed_km_per_s": 1.4, "median_lifetime_ps": 13, "percent_of_heat_capacity_that_carries_half_the_heat": 0.75}, "heat_carriers_along_the_worst_direction": {"median_speed_km_per_s": 1.4, "median_lifetime_ps": 28, "percent_of_heat_capacity_that_carries_half_the_heat": 0.17}, "frequency_below_which_heat_is_carried_cm-1": {"50%": 29, "90%": 81}, "percent_of_heat_by_frequency_cm-1": {"0 to 20": 29, "20 to 30": 22, "30 to 40": 18, "40 to 50": 8, "50 to 60": 4, "60 to 70": 5, "70 to 80": 3, "80 to 90": 3, "90 to 100": 3, "over 100": 5}, "percent_of_heat_by_branch": {"1": 19, "2": 23, "3": 25, "4": 4, "5": 4, "6": 1, "7 to 36": 24}, "modes_that_carry_the_most_heat": [{"branch": 3, "at": "q = (0, 1/5, 0)", "equivalent_wavevectors": 2, "frequency_cm-1": 13, "speed_km_per_s": 2.9, "lifetime_ps": 170, "percent_of_heat": 4.9}, {"branch": 3, "at": "q = (1/15, 0, 0)", "equivalent_wavevectors": 2, "frequency_cm-1": 17, "speed_km_per_s": 3.3, "lifetime_ps": 94, "percent_of_heat": 4.2}, {"branch": 2, "at": "q = (1/15, 1/5, 0)", "equivalent_wavevectors": 4, "frequency_cm-1": 11, "speed_km_per_s": 1.6, "lifetime_ps": 210, "percent_of_heat": 3.6}, {"branch": 3, "at": "q = (1/15, 1/5, 0)", "equivalent_wavevectors": 4, "frequency_cm-1": 23, "speed_km_per_s": 3.3, "lifetime_ps": 28, "percent_of_heat": 2.0}, {"branch": 3, "at": "q = (1/15, 1/5, 1/5)", "equivalent_wavevectors": 8, "frequency_cm-1": 27, "speed_km_per_s": 2.9, "lifetime_ps": 17, "percent_of_heat": 1.8}, {"branch": 3, "at": "q = (1/15, 0, 1/5)", "equivalent_wavevectors": 4, "frequency_cm-1": 24, "speed_km_per_s": 3.0, "lifetime_ps": 24, "percent_of_heat": 1.6}, {"branch": 3, "at": "q = (0, 0, 1/5)", "equivalent_wavevectors": 2, "frequency_cm-1": 19, "speed_km_per_s": 3.0, "lifetime_ps": 30, "percent_of_heat": 1.4}, {"branch": 2, "at": "q = (1/15, 0, 1/5)", "equivalent_wavevectors": 4, "frequency_cm-1": 15, "speed_km_per_s": 1.9, "lifetime_ps": 46, "percent_of_heat": 1.2}], "heat_capacity_weighted_anharmonic_linewidth_percent_of_frequency": 2.2, "cubic_forces_at_classical_thermal_displacements_percent_of_harmonic": 22, "four_phonon_percent_of_heat_carrying_phonons_scattering": 12, "tunnelling_percent_of_conductivity": 8}, "ground_state": {"method": "r²SCAN+rVV10", "program": "our DFT code", "energy_above_hull_meV_per_atom": 0, "magnetic_order_without_4f_moments": "none"}, "notes_on_the_results": {"notes": ["The conductivity would be 14% higher without four-phonon scattering, and 1% lower in the relaxation-time approximation.", "Our own correction for the longest sound waves, which phono3py's mesh samples poorly, gives 10% of the conductivity.", "The grains' walls are taken to scatter every phonon. The conductivity in grains includes 0.11 W/(m K) of tunnelling, which was calculated again with the walls' scattering added to the modes' widths. The values by axis within one grain include tunnelling.", "Tunnelling isn't calculated again for the mean values without four-phonon scattering and with one isotope of each element, but is held at 0.11 W/(m K).", "By the fitted force constants, the lowest optical mode at Γ is 34 cm⁻¹, with 43% of its kinetic energy on Te (34% on Te2), 31% on Tb and 24% on Ba; and the lowest mode of the waves that double the cell, at the zone-boundary point q = (1, 0, 0) ≡ (0, 1, 0), is 17 cm⁻¹, moving the atoms mostly along c, with 47% of its kinetic energy on Te (27% on Te2 and 19% on Te1), 32% on Tb and 17% on Ba. Under 40 cm⁻¹ the fit can be off by tens of cm⁻¹, and can hide a weak instability. A mode can be low because its atoms are heavy, so these shares needn't show which atom is held most loosely.", "A separate calculation of its harmonic spectrum, by frozen waves, found no imaginary mode at its own wavevectors.", "The remaining notes are on the crystal's structure and ground state.", "The ground state's band edges weren't searched for again with spin–orbit coupling, so its gap with that may be too wide."]}, "run_times": {"this_property": ["Drawing of randomly displaced supercells: 2 s on 4 vCPUs (AMD EPYC).", "Our DFT code, r²SCAN+rVV10 single point, 122 runs: from 15 s (60 atoms, 4 k-points) to 1.9 min (60 atoms, 12 k-points) on 16 vCPUs (AMD EPYC), summing to 75 min.", "Our DFT code, r²SCAN DFPT permittivity and Born charges with their ground state (12 atoms, 81 k-points, 768-point k-mesh for the field's response in a reduced basis): 11 min on 16 vCPUs (AMD EPYC).", "phono3py and FourPhonon, phonon Boltzmann transport with three-phonon scattering and randomly sampled four-phonon processes, after a fit of force constants to given forces (12 atoms, 750 three-phonon q-points): 4.1 min on 16 vCPUs (AMD EPYC).", "Together these used 24 vCPU-hours."]}}